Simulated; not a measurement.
{"material": "amorphous Ge₃₂Te₆₈", "family": "infrared chalcogenide glasses", "design": {"base": "Te", "second": "Ge", "second_percent": 32, "third": null, "third_percent": 0, "fourth": null, "fourth_percent": 0}, "nominal_atomic_percent": {"Ge": 32.0, "Te": 68.0}, "method": "One cell of this glass, which learned potentials quenched from the melt and DFT then relaxed. One cell's values scatter about the glass's. The melts were cooled under a load, which was chosen to bring six trial glasses near their measured densities. So fast a quench leaves more disorder than a real glass has, and the composition may really crystallise or unmix. VASP then calculated the cells in r²SCAN+rVV10 at one k-point, without spin. A cell counts as relaxed if no force is over 0.15 eV/Å. A learned potential proposes how the ions follow a strain or a field, and directions in which it slides are pinned. That can leave one cell's modulus a fifth too high. The moduli are Voigt's averages, an upper bound. Neighbours are counted within 0.4 Å of the sum of their covalent radii but not across four-membered rings, and their means are over the atoms. The mean bond length averages each kind of bond's median. The formation energy is from the elements' crystals and molecules, whose runs had their own cutoff and k-meshes, with no correction. The electrons' responses are plain r²SCAN's. The spectrum is of independent electrons on a finer mesh, with the empty bands raised by HSE06's shift. Tauc's line is fitted where α is 100,000 to 400,000 per cm. The index is at 1550 nm, from that spectrum alone. The index leaves out the defects' absorption, below the Tauc gap or under 0.25 eV in r²SCAN. A nearly gapless cell's index can be a fifth from the others'.", "check_against_measurements": {"summary": "Against measurements on chalcogenide films and glasses, this method's mean error, and its root-mean-square error in a change, were: density 3% low and 4% (32 cases, and 1 with no value); Young's modulus 14% low and 20% (32 cases); index 7% high and 11% (18 cases); dielectric constant κ 4% high and 24% (8 cases, and 2 with no value); Tauc gap 22% low and 29% (27 cases). Over amorphous materials of all sorts, they were 1% high and 2% for 50 bond lengths, and 1% high and 13% for 53 coordination numbers. Between like materials the Tauc gap did no better than predicting no change. There were too few cases to judge dielectric constant κ. No formation energy or thermal conductivity was compared.", "properties": {"density": {"bar": "met", "least_change_taken_as_resolved": "10%"}, "Young's modulus": {"bar": "missed, with an error in a change of 20%, against a bar of 13% and 44% for predicting no change", "least_change_taken_as_resolved": "22%"}, "refractive index": {"bar": "missed, with an error in a change of 11%, against a bar of 3.5% and 22% for predicting no change", "least_change_taken_as_resolved": "13%"}, "mean bond length": {"bar": "missed, with an error in a change of 2.7% among films, against a bar of 2% and 22% for predicting no change", "least_change_taken_as_resolved": "4%"}, "mean coordination number": {"bar": "missed, with an error in a change of 13% (15% among films), against a bar of 10% and 69% for predicting no change", "least_change_taken_as_resolved": "17%"}}, "failed": {"Tauc gap, between like materials": "an error in a change of 29%, against a bar of 9% and 24% for predicting no change"}}, "atoms_in_the_cell": {"Ge": 32, "Te": 68}, "density_g_per_cm3": 5.649, "youngs_modulus_gpa": 25.182, "mean_coordination": 2.74, "mean_bond_length_angstrom": 2.742, "formation_energy_ev_per_atom": 0.061, "bulk_modulus_gpa": 19.75, "shear_modulus_gpa": 9.78, "failures": [], "structure_from_the_learned_potential": {"cubic_cell_side_angstrom": 14.729, "positions_angstrom": {"Ge": [[7.807, 2.091, 6.866], [0.395, 4.079, 6.605], [10.63, 1.531, 9.555], [2.437, 5.348, 9.277], [0.088, 4.201, 1.739], [1.895, 0.855, 5.924], [1.289, 12.66, 11.759], [0.938, 8.115, 6.658], [11.684, 13.758, 12.651], [2.664, 2.496, 4.104], [4.078, 12.913, 14.3], [13.553, 9.123, 0.458], [10.3, 8.305, 5.67], [7.383, 8.672, 3.331], [8.141, 13.402, 13.397], [10.875, 12.869, 1.265], [1.964, 12.222, 7.267], [2.943, 12.629, 3.406], [12.472, 8.29, 12.215], [0.144, 12.694, 0.737], [5.921, 8.918, 9.581], [14.072, 12.188, 4.789], [6.229, 1.918, 0.027], [9.18, 7.364, 11.111], [9.532, 11.849, 4.536], [3.299, 8.78, 9.479], [10.091, 5.968, 2.434], [7.172, 2.21, 10.858], [11.561, 5.234, 5.722], [3.261, 1.715, 12.082], [5.386, 4.894, 12.524], [6.923, 13.538, 2.051]], "Te": [[5.752, 0.396, 12.556], [5.286, 2.415, 4.183], [2.474, 14.297, 9.912], [13.051, 6.013, 11.179], [3.658, 11.083, 12.175], [13.726, 3.741, 14.054], [6.669, 11.63, 0.273], [13.036, 2.454, 9.295], [9.766, 1.793, 4.509], [7.968, 13.324, 9.125], [12.788, 2.914, 6.075], [2.509, 10.993, 0.738], [11.962, 2.527, 2.819], [9.982, 10.724, 6.917], [5.139, 9.886, 2.702], [10.575, 3.811, 0.842], [3.942, 3.568, 14.275], [0.617, 8.156, 2.108], [3.776, 6.967, 7.584], [2.316, 7.137, 11.41], [7.374, 7.824, 5.874], [7.882, 8.489, 13.143], [7.203, 13.017, 4.596], [1.687, 14.534, 13.673], [4.943, 7.462, 12.571], [4.22, 5.927, 1.89], [7.757, 4.205, 13.222], [9.194, 4.664, 4.684], [9.608, 9.969, 2.708], [0.573, 14.015, 3.061], [10.047, 1.07, 12.06], [11.051, 6.746, 7.771], [13.022, 11.034, 2.098], [14.507, 9.79, 12.867], [8.788, 0.233, 0.91], [0.959, 3.629, 12.01], [9.124, 3.51, 8.731], [0.673, 9.809, 8.808], [14.631, 6.042, 8.213], [10.354, 11.668, 13.37], [13.158, 8.809, 5.381], [14.565, 14.05, 6.789], [6.219, 10.052, 7.115], [7.404, 6.727, 9.333], [1.839, 2.163, 1.652], [10.46, 5.192, 11.883], [13.224, 13.148, 10.691], [1.652, 6.113, 0.537], [7.345, 10.484, 11.254], [13.027, 6.365, 3.876], [5.722, 3.761, 6.622], [1.956, 2.511, 7.989], [12.618, 14.687, 0.182], [4.695, 0.153, 1.777], [1.837, 4.904, 4.603], [7.521, 6.639, 1.669], [3.847, 7.768, 3.897], [4.89, 3.706, 10.268], [3.852, 13.916, 5.905], [10.304, 14.216, 7.983], [4.546, 12.348, 9.834], [14.404, 1.09, 11.32], [10.861, 9.239, 10.378], [1.714, 10.691, 4.99], [11.412, 7.809, 14.592], [12.871, 10.937, 7.55], [6.228, 0.704, 8.549], [11.295, 13.705, 4.11]]}}, "structure_relaxed_by_dft": {"cubic_cell_side_angstrom": 14.788, "positions_angstrom": {"Ge": [[7.782, 2.021, 6.88], [0.405, 4.203, 6.562], [10.678, 1.473, 9.663], [2.326, 5.538, 9.244], [14.767, 4.202, 1.922], [1.855, 0.966, 5.96], [1.288, 12.613, 11.72], [0.831, 8.53, 6.937], [11.798, 13.744, 12.706], [2.641, 2.588, 4.102], [4.099, 12.982, 14.302], [13.597, 9.203, 0.593], [10.303, 8.289, 5.608], [7.413, 8.694, 3.09], [8.257, 13.504, 13.375], [10.897, 12.876, 1.204], [2.094, 12.512, 7.504], [2.998, 12.774, 3.416], [12.586, 8.379, 12.334], [0.028, 12.781, 0.811], [5.908, 8.8, 9.432], [14.325, 12.23, 4.901], [6.362, 1.88, 0.046], [9.275, 7.3, 11.113], [9.556, 11.802, 4.525], [3.209, 9.04, 9.528], [10.133, 5.793, 2.232], [7.031, 2.082, 10.831], [11.627, 5.181, 5.56], [3.205, 1.812, 12.35], [5.438, 4.832, 12.581], [6.954, 13.497, 2.023]], "Te": [[5.766, 0.307, 12.709], [5.269, 2.39, 4.303], [2.551, 14.38, 9.991], [13.297, 6.139, 11.254], [3.759, 11.093, 12.268], [13.71, 3.716, 14.229], [6.748, 11.648, 0.189], [13.033, 2.536, 9.389], [9.915, 1.684, 4.419], [8.129, 13.36, 9.384], [12.959, 2.906, 5.973], [2.522, 11.202, 0.932], [12.085, 2.586, 2.809], [9.879, 10.659, 6.951], [5.13, 9.862, 2.337], [10.576, 3.577, 0.679], [4.018, 3.611, 14.45], [0.708, 8.361, 2.182], [3.464, 7.286, 7.498], [2.229, 7.288, 11.381], [7.404, 7.809, 5.685], [7.856, 8.492, 13.06], [7.162, 12.86, 4.554], [1.649, 14.469, 13.701], [4.947, 7.417, 12.462], [4.117, 5.983, 1.894], [7.845, 4.135, 13.207], [9.238, 4.577, 4.568], [9.746, 9.924, 2.679], [0.573, 14.111, 3.133], [10.165, 1.038, 12.217], [11.001, 6.616, 7.658], [12.996, 11.122, 2.231], [14.54, 9.972, 13.073], [8.809, 0.208, 0.923], [0.993, 3.642, 12.183], [9.054, 3.376, 8.876], [0.536, 10.058, 9.115], [14.599, 6.158, 8.184], [10.468, 11.64, 13.44], [13.169, 8.911, 5.49], [14.677, 14.127, 6.889], [6.226, 9.993, 7.004], [7.56, 6.698, 9.207], [1.79, 2.194, 1.659], [10.71, 5.226, 11.93], [13.336, 13.248, 10.698], [1.523, 6.147, 0.637], [7.39, 10.397, 11.07], [12.99, 6.51, 3.767], [5.768, 3.835, 6.69], [1.957, 2.654, 7.997], [12.685, 14.724, 0.188], [4.765, 0.147, 1.822], [1.847, 5.026, 4.569], [7.604, 6.55, 1.526], [3.84, 7.924, 3.852], [4.728, 3.532, 10.387], [3.873, 14.138, 6.015], [10.357, 14.234, 8.055], [4.721, 12.486, 10.034], [14.468, 1.158, 11.34], [10.93, 9.261, 10.485], [1.957, 10.772, 5.197], [11.608, 7.685, 14.691], [12.676, 10.943, 7.589], [6.221, 0.482, 8.609], [11.327, 13.697, 4.164]]}}, "run_times": ["melt and quench on a learned NEP in LAMMPS, and an anneal on PET-MAD-S 1.6, 6 runs (100 atoms): 1,688 to 1,781 s each on 4 vCPUs (AMD EPYC).", "r²SCAN+rVV10 relaxation in VASP, 6 runs (100 atoms): 797 to 2,290 s each on 16 vCPUs (AMD EPYC, Intel Xeon).", "r²SCAN response to a field in VASP, with no result, 2 runs: 4,259 to 9,806 s each on 16 vCPUs (AMD EPYC, Intel Xeon).", "r²SCAN+rVV10 elastic constants in VASP, 6 runs (100 atoms): 822 to 1,827 s each on 16 vCPUs (AMD EPYC, Intel Xeon).", "HSE06 levels in VASP, 4 runs (100 atoms): 143 to 244 s each on 16 vCPUs (AMD EPYC, Intel Xeon).", "r²SCAN optical spectrum in VASP, 4 runs (100 atoms): 367 to 721 s each on 16 vCPUs (AMD EPYC, Intel Xeon).", "r²SCAN response to a field in VASP, 2 runs (100 atoms): 1,890 to 2,970 s each on 16 vCPUs (AMD EPYC, Intel Xeon).", "r²SCAN+rVV10 force constants in VASP, 2 runs (100 atoms): 653 to 911 s each on 16 vCPUs (AMD EPYC, Intel Xeon)."]}